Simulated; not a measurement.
{"material": "amorphous Ge₀.₇Y₀.₃O₁.₈₅ on GaN", "family": "amorphous insulators on GaN and silicon carbide", "design": {"channel": "GaN", "host": "Ge", "guest": "Y", "share": 0.3, "nitrogen": 0}, "what": "one periodic stack of amorphous Ge₀.₇Y₀.₃O₁.₈₅ and GaN(0001), with two interfaces", "formula": "Ga120Y12Ge28H18N120O83", "method": "Quenched from the melt with the learned potential PET-MAD, and partly relaxed in r²SCAN with the channel's inner planes held. The barriers use this stack's line-up, HSE06 edges for the channel, and dielectric-dependent PBE0 edges for the vibrating glass. The channel is two mirrored halves, whose backs are capped with hydrogen and face each other across a gap.", "check_against_measurements": {"summary": "Barriers for holes were compared with 18 photoemission values from three groups, mostly of simple oxides on GaN. A change of insulator within one group's values was 0.63 eV off, against 1.03 eV for predicting no change, but among the metal oxides alone it was hardly better than predicting no change. Barriers for electrons failed the same check (1.6 eV off, no better than no change), and oxynitrides, the interface's own dipole and the other properties are unchecked.", "properties": {"barrier for holes": {"bar": "missed, with an error in a change of 0.63 eV, where 0.5 was allowed and predicting no change gives 1.03", "least_change_taken_as_resolved": "0.65 eV"}}, "failed": {"barrier for electrons": "an error in a change of 1.63 eV, against a bar of 0.50 and 1.60 for predicting no change"}}, "known_limit": "Against 12 measured cases on GaN and SiC, ten of this method's conduction edges were within about 0.8 eV, as often high as low. MgO's was about 3 eV too low, and that of an oxide of Al and Ti 1.5 eV too high. So a change in the barrier for electrons between insulators was no better than predicting none.", "caveats": ["By our own rule, a cell is partly crystallised if its cations' strongest Bragg peak is over half a perfect crystal's. Glassy ones have 0.15 to 0.4 of it, and some lie between.", "The hybrid's gaps of these glasses can miss those of real films by about 2 eV either way. Silica's is 9.9 eV against a measured 8.9 (Afanas'ev and Stesmans, 2000), and MgO's barriers on GaN are 2.3 eV for holes and 0.1 for electrons, against a measured 1.2 and 2.8 (Supardan and colleagues, 2019)."], "quench_ps": 13.8, "partly_crystallised": false, "strongest_bragg_peak_of_the_cations": 0.225, "barriers_ev": {"electrons": 1.535, "holes": 1.382}, "r2scan_gap_at_one_k_point_ev": 1.857, "largest_force_left_ev_angstrom": 0.115, "structure_from_learned_potential": {"lattice_angstrom": [[9.567, 5.524, 0.0], [-9.567, 5.524, 0.0], [0.0, 0.0, 46.645]], "sites_fractional": [["Ga", 0.0004, 0.5024, 0.5995], ["Ga", 0.1713, 0.8312, 0.6019], ["Ga", 0.9924, 0.9903, 0.6017], ["Ga", 0.1507, 0.3198, 0.6011], ["Ga", 0.3318, 0.6666, 0.6028], ["Ga", 0.3267, 0.1667, 0.5995], ["Ga", 0.4997, 0.4939, 0.6027], ["Ga", 0.6674, 0.8268, 0.6031], ["Ga", 0.5025, 0.0008, 0.6016], ["Ga", 0.667, 0.3288, 0.6004], ["Ga", 0.8307, 0.6617, 0.5982], ["Ga", 0.8469, 0.1705, 0.6004], ["N", 0.1695, 0.6669, 0.5872], ["N", 0.335, 0.0022, 0.5879], ["N", 0.1546, 0.158, 0.5864], ["N", 0.3272, 0.4922, 0.591], ["N", 0.5025, 0.8315, 0.5889], ["N", 0.499, 0.3295, 0.5878], ["N", 0.6619, 0.6603, 0.5873], ["N", 0.8292, 0.9949, 0.5883], ["N", 0.6737, 0.1643, 0.5884], ["N", 0.8309, 0.497, 0.586], ["N", 0.0017, 0.8287, 0.5879], ["N", 0.0008, 0.3396, 0.5851], ["Ga", 0.1674, 0.667, 0.5456], ["Ga", 0.3336, 0.0002, 0.5459], ["Ga", 0.1645, 0.1655, 0.5452], ["Ga", 0.3322, 0.499, 0.547], ["Ga", 0.5008, 0.8332, 0.5466], ["Ga", 0.5001, 0.3334, 0.5458], ["Ga", 0.6656, 0.666, 0.5456], ["Ga", 0.8325, 0.9989, 0.5461], ["Ga", 0.6677, 0.1661, 0.546], ["Ga", 0.8331, 0.4994, 0.5449], ["Ga", 0.0012, 0.8334, 0.5458], ["Ga", 0.0001, 0.3342, 0.5444], ["N", 0.0, 0.5, 0.5321], ["N", 0.1667, 0.8333, 0.5321], ["N", 0.0, 0.0, 0.5321], ["N", 0.1667, 0.3333, 0.5321], ["N", 0.3333, 0.6667, 0.5321], ["N", 0.3333, 0.1667, 0.5321], ["N", 0.5, 0.5, 0.5321], ["N", 0.6667, 0.8333, 0.5321], ["N", 0.5, 0.0, 0.5321], ["N", 0.6667, 0.3333, 0.5321], ["N", 0.8333, 0.6667, 0.5321], ["N", 0.8333, 0.1667, 0.5321], ["Ga", 0.0, 0.5, 0.4902], ["Ga", 0.1667, 0.8333, 0.4902], ["Ga", 0.0, 0.0, 0.4902], ["Ga", 0.1667, 0.3333, 0.4902], ["Ga", 0.3333, 0.6667, 0.4902], ["Ga", 0.3333, 0.1667, 0.4902], ["Ga", 0.5, 0.5, 0.4902], ["Ga", 0.6667, 0.8333, 0.4902], ["Ga", 0.5, 0.0, 0.4902], ["Ga", 0.6667, 0.3333, 0.4902], ["Ga", 0.8333, 0.6667, 0.4902], ["Ga", 0.8333, 0.1667, 0.4902], ["N", 0.1667, 0.6667, 0.4764], ["N", 0.3333, 1.0, 0.4764], ["N", 0.1667, 0.1667, 0.4764], ["N", 0.3333, 0.5, 0.4764], ["N", 0.5, 0.8333, 0.4764], ["N", 0.5, 0.3333, 0.4764], ["N", 0.6667, 0.6667, 0.4764], ["N", 0.8333, 1.0, 0.4764], ["N", 0.6667, 0.1667, 0.4764], ["N", 0.8333, 0.5, 0.4764], ["N", 0.0, 0.8333, 0.4764], ["N", 1.0, 0.3333, 0.4764], ["Ga", 0.1667, 0.6667, 0.4345], ["Ga", 0.3333, 1.0, 0.4345], ["Ga", 0.1667, 0.1667, 0.4345], ["Ga", 0.3333, 0.5, 0.4345], ["Ga", 0.5, 0.8333, 0.4345], ["Ga", 0.5, 0.3333, 0.4345], ["Ga", 0.6667, 0.6667, 0.4345], ["Ga", 0.8333, 1.0, 0.4345], ["Ga", 0.6667, 0.1667, 0.4345], ["Ga", 0.8333, 0.5, 0.4345], ["Ga", 0.0, 0.8333, 0.4345], ["Ga", 1.0, 0.3333, 0.4345], ["N", 0.0, 0.5, 0.4208], ["N", 0.1667, 0.8333, 0.4208], ["N", 0.0, 0.0, 0.4208], ["N", 0.1667, 0.3333, 0.4208], ["N", 0.3333, 0.6667, 0.4208], ["N", 0.3333, 0.1667, 0.4208], ["N", 0.5, 0.5, 0.4208], ["N", 0.6667, 0.8333, 0.4208], ["N", 0.5, 0.0, 0.4208], ["N", 0.6667, 0.3333, 0.4208], ["N", 0.8333, 0.6667, 0.4208], ["N", 0.8333, 0.1667, 0.4208], ["Ga", 0.0, 0.5, 0.3788], ["Ga", 0.1667, 0.8333, 0.3788], ["Ga", 0.0, 0.0, 0.3788], ["Ga", 0.1667, 0.3333, 0.3788], ["Ga", 0.3333, 0.6667, 0.3788], ["Ga", 0.3333, 0.1667, 0.3788], ["Ga", 0.5, 0.5, 0.3788], ["Ga", 0.6667, 0.8333, 0.3788], ["Ga", 0.5, 0.0, 0.3788], ["Ga", 0.6667, 0.3333, 0.3788], ["Ga", 0.8333, 0.6667, 0.3788], ["Ga", 0.8333, 0.1667, 0.3788], ["N", 0.1667, 0.6667, 0.3651], ["N", 0.3333, 1.0, 0.3651], ["N", 0.1667, 0.1667, 0.3651], ["N", 0.3333, 0.5, 0.3651], ["N", 0.5, 0.8333, 0.3651], ["N", 0.5, 0.3333, 0.3651], ["N", 0.6667, 0.6667, 0.3651], ["N", 0.8333, 1.0, 0.3651], ["N", 0.6667, 0.1667, 0.3651], ["N", 0.8333, 0.5, 0.3651], ["N", 0.0, 0.8333, 0.3651], ["N", 1.0, 0.3333, 0.3651], ["H", 0.3333, 1.0, 0.3432], ["H", 0.1667, 0.1667, 0.3432], ["H", 0.3333, 0.5, 0.3432], ["H", 0.5, 0.8333, 0.3432], ["H", 0.6667, 0.6667, 0.3432], ["H", 0.6667, 0.1667, 0.3432], ["H", 0.8333, 0.5, 0.3432], ["H", 0.0, 0.8333, 0.3432], ["H", 1.0, 0.3333, 0.3432], ["Ga", 0.9994, 0.5001, 0.0014], ["Ga", 0.1719, 0.8373, 0.9982], ["Ga", 0.0042, 0.9971, 0.9973], ["Ga", 0.167, 0.3347, 0.9994], ["Ga", 0.3307, 0.6684, 0.9985], ["Ga", 0.3417, 0.1737, 0.0007], ["Ga", 0.5015, 0.5074, 0.005], ["Ga", 0.67, 0.8368, 0.9992], ["Ga", 0.5043, 0.0038, 0.9995], ["Ga", 0.6753, 0.3386, 0.002], ["Ga", 0.8381, 0.6687, 0.9993], ["Ga", 0.8396, 0.1694, 0.001], ["N", 0.1673, 0.6688, 0.0134], ["N", 0.3382, 0.005, 0.0132], ["N", 0.1701, 0.1684, 0.0121], ["N", 0.3303, 0.503, 0.014], ["N", 0.4993, 0.8335, 0.0129], ["N", 0.5063, 0.3395, 0.0152], ["N", 0.6732, 0.6737, 0.0138], ["N", 0.8398, 0.0005, 0.0134], ["N", 0.6713, 0.1697, 0.0141], ["N", 0.8364, 0.5043, 0.0153], ["N", 0.0053, 0.8339, 0.0133], ["N", 0.0036, 0.335, 0.0143], ["Ga", 0.1671, 0.6675, 0.0552], ["Ga", 0.3337, 0.0, 0.0552], ["Ga", 0.1665, 0.1663, 0.0548], ["Ga", 0.3316, 0.5006, 0.0559], ["Ga", 0.4998, 0.833, 0.055], ["Ga", 0.5007, 0.3332, 0.0565], ["Ga", 0.6693, 0.669, 0.0558], ["Ga", 0.8349, 0.9997, 0.0551], ["Ga", 0.6673, 0.1669, 0.0558], ["Ga", 0.8339, 0.5011, 0.0563], ["Ga", 0.0011, 0.8336, 0.0549], ["Ga", 0.0006, 0.3336, 0.0558], ["N", 0.0, 0.5, 0.0694], ["N", 0.1667, 0.8333, 0.0694], ["N", 0.0, 0.0, 0.0694], ["N", 0.1667, 0.3333, 0.0694], ["N", 0.3333, 0.6667, 0.0694], ["N", 0.3333, 0.1667, 0.0694], ["N", 0.5, 0.5, 0.0694], ["N", 0.6667, 0.8333, 0.0694], ["N", 0.5, 0.0, 0.0694], ["N", 0.6667, 0.3333, 0.0694], ["N", 0.8333, 0.6667, 0.0694], ["N", 0.8333, 0.1667, 0.0694], ["Ga", 0.0, 0.5, 0.1114], ["Ga", 0.1667, 0.8333, 0.1114], ["Ga", 0.0, 0.0, 0.1114], ["Ga", 0.1667, 0.3333, 0.1114], ["Ga", 0.3333, 0.6667, 0.1114], ["Ga", 0.3333, 0.1667, 0.1114], ["Ga", 0.5, 0.5, 0.1114], ["Ga", 0.6667, 0.8333, 0.1114], ["Ga", 0.5, 0.0, 0.1114], ["Ga", 0.6667, 0.3333, 0.1114], ["Ga", 0.8333, 0.6667, 0.1114], ["Ga", 0.8333, 0.1667, 0.1114], ["N", 0.1667, 0.6667, 0.1251], ["N", 0.3333, 1.0, 0.1251], ["N", 0.1667, 0.1667, 0.1251], ["N", 0.3333, 0.5, 0.1251], ["N", 0.5, 0.8333, 0.1251], ["N", 0.5, 0.3333, 0.1251], ["N", 0.6667, 0.6667, 0.1251], ["N", 0.8333, 1.0, 0.1251], ["N", 0.6667, 0.1667, 0.1251], ["N", 0.8333, 0.5, 0.1251], ["N", 0.0, 0.8333, 0.1251], ["N", 1.0, 0.3333, 0.1251], ["Ga", 0.1667, 0.6667, 0.167], ["Ga", 0.3333, 1.0, 0.167], ["Ga", 0.1667, 0.1667, 0.167], ["Ga", 0.3333, 0.5, 0.167], ["Ga", 0.5, 0.8333, 0.167], ["Ga", 0.5, 0.3333, 0.167], ["Ga", 0.6667, 0.6667, 0.167], ["Ga", 0.8333, 1.0, 0.167], ["Ga", 0.6667, 0.1667, 0.167], ["Ga", 0.8333, 0.5, 0.167], ["Ga", 0.0, 0.8333, 0.167], ["Ga", 1.0, 0.3333, 0.167], ["N", 0.0, 0.5, 0.1808], ["N", 0.1667, 0.8333, 0.1808], ["N", 0.0, 0.0, 0.1808], ["N", 0.1667, 0.3333, 0.1808], ["N", 0.3333, 0.6667, 0.1808], ["N", 0.3333, 0.1667, 0.1808], ["N", 0.5, 0.5, 0.1808], ["N", 0.6667, 0.8333, 0.1808], ["N", 0.5, 0.0, 0.1808], ["N", 0.6667, 0.3333, 0.1808], ["N", 0.8333, 0.6667, 0.1808], ["N", 0.8333, 0.1667, 0.1808], ["Ga", 0.0, 0.5, 0.2227], ["Ga", 0.1667, 0.8333, 0.2227], ["Ga", 0.0, 0.0, 0.2227], ["Ga", 0.1667, 0.3333, 0.2227], ["Ga", 0.3333, 0.6667, 0.2227], ["Ga", 0.3333, 0.1667, 0.2227], ["Ga", 0.5, 0.5, 0.2227], ["Ga", 0.6667, 0.8333, 0.2227], ["Ga", 0.5, 0.0, 0.2227], ["Ga", 0.6667, 0.3333, 0.2227], ["Ga", 0.8333, 0.6667, 0.2227], ["Ga", 0.8333, 0.1667, 0.2227], ["N", 0.1667, 0.6667, 0.2364], ["N", 0.3333, 1.0, 0.2364], ["N", 0.1667, 0.1667, 0.2364], ["N", 0.3333, 0.5, 0.2364], ["N", 0.5, 0.8333, 0.2364], ["N", 0.5, 0.3333, 0.2364], ["N", 0.6667, 0.6667, 0.2364], ["N", 0.8333, 1.0, 0.2364], ["N", 0.6667, 0.1667, 0.2364], ["N", 0.8333, 0.5, 0.2364], ["N", 0.0, 0.8333, 0.2364], ["N", 1.0, 0.3333, 0.2364], ["H", 0.3333, 1.0, 0.2583], ["H", 0.1667, 0.1667, 0.2583], ["H", 0.3333, 0.5, 0.2583], ["H", 0.5, 0.8333, 0.2583], ["H", 0.6667, 0.6667, 0.2583], ["H", 0.6667, 0.1667, 0.2583], ["H", 0.8333, 0.5, 0.2583], ["H", 0.0, 0.8333, 0.2583], ["H", 1.0, 0.3333, 0.2583], ["Ge", 0.3921, 0.7491, 0.8894], ["Ge", 0.823, 0.1702, 0.8915], ["O", 0.8875, 0.7499, 0.743], ["O", 0.3834, 0.2347, 0.687], ["O", 0.7689, 0.6327, 0.8127], ["O", 0.9471, 0.3073, 0.7811], ["O", 0.3712, 0.8798, 0.8047], ["O", 0.3834, 0.2454, 0.7553], ["O", 0.5435, 0.0278, 0.9602], ["O", 0.4435, 0.3348, 0.8161], ["Ge", 0.9176, 0.424, 0.7603], ["Ge", 0.8917, 0.5524, 0.9426], ["O", 0.7665, 0.3104, 0.7396], ["O", 0.8425, 0.155, 0.9618], ["O", 0.4295, 0.9656, 0.746], ["O", 0.4037, 0.5661, 0.7185], ["O", 0.3812, 0.8011, 0.8559], ["O", 0.3063, 0.6468, 0.9581], ["O", 0.9911, 0.5141, 0.6386], ["Y", 0.3853, 0.5329, 0.9264], ["O", 0.7053, 0.7172, 0.6916], ["Ge", 0.788, 0.4839, 0.8145], ["O", 0.0306, 0.9626, 0.9602], ["O", 0.0719, 0.7267, 0.8573], ["O", 0.3365, 0.681, 0.7624], ["O", 0.6264, 0.1637, 0.694], ["Y", 0.1706, 0.4564, 0.709], ["O", 0.4885, 0.8602, 0.6825], ["O", 0.6774, 0.3047, 0.8096], ["Y", 0.1639, 0.0083, 0.6691], ["Ge", 0.6407, 0.3909, 0.8924], ["O", 0.0668, 0.1474, 0.6853], ["O", 0.3502, 0.7004, 0.6418], ["O", 0.1552, 0.016, 0.719], ["O", 0.2363, 0.0894, 0.917], ["O", 0.8089, 0.4823, 0.9082], ["Ge", 0.7754, 0.7953, 0.7259], ["O", 0.7814, 0.2762, 0.8713], ["O", 0.499, 0.028, 0.6404], ["Y", 0.4027, 0.0609, 0.9266], ["O", 0.6049, 0.0565, 0.8333], ["O", 0.1921, 0.6537, 0.6899], ["O", 0.7639, 0.0591, 0.6581], ["O", 0.8225, 0.4763, 0.6895], ["Y", 0.3987, 0.115, 0.7238], ["O", 0.9507, 0.3156, 0.9124], ["O", 0.4899, 0.4992, 0.9654], ["Ge", 0.5341, 0.3782, 0.9524], ["O", 0.2794, 0.4289, 0.6705], ["O", 0.2332, 0.6007, 0.9029], ["O", 0.8176, 0.6382, 0.6393], ["Ge", 0.832, 0.7876, 0.6604], ["O", 0.634, 0.4408, 0.8576], ["O", 0.9705, 0.8016, 0.683], ["O", 0.918, 0.4776, 0.8335], ["O", 0.2866, 0.0202, 0.8568], ["Y", 0.4914, 0.1839, 0.8425], ["Ge", 0.1149, 0.8954, 0.8634], ["Ge", 0.0413, 0.2055, 0.7782], ["O", 0.1692, 0.3415, 0.9594], ["O", 0.5365, 0.4318, 0.9166], ["Ge", 0.4646, 0.6395, 0.7526], ["O", 0.9345, 0.3, 0.689], ["O", 0.6851, 0.375, 0.9617], ["O", 0.404, 0.2083, 0.9621], ["Ge", 0.0624, 0.2686, 0.9298], ["O", 0.1996, 0.8461, 0.641], ["O", 0.0504, 0.659, 0.9217], ["Y", 0.076, 0.7445, 0.7177], ["O", 0.2099, 0.3443, 0.9053], ["O", 0.5183, 0.7182, 0.9025], ["O", 0.9967, 0.2238, 0.6313], ["O", 0.9728, 0.4793, 0.9627], ["O", 0.692, 0.3409, 0.6393], ["O", 0.9438, 0.1238, 0.8112], ["Ge", 0.9423, 0.1691, 0.667], ["Ge", 0.9966, 0.0751, 0.843], ["O", 0.1644, 0.1931, 0.8546], ["Y", 0.5461, 0.5667, 0.8306], ["Ge", 0.3719, 0.3369, 0.7833], ["Ge", 0.5983, 0.0293, 0.6692], ["O", 0.9631, 0.9447, 0.6409], ["O", 0.8418, 0.659, 0.9599], ["Ge", 0.041, 0.0777, 0.7273], ["O", 0.8632, 0.9726, 0.7163], ["O", 0.0137, 0.0342, 0.7664], ["Ge", 0.7897, 0.3126, 0.7029], ["O", 0.6386, 0.7727, 0.7483], ["O", 0.6648, 0.8533, 0.96], ["Y", 0.9657, 0.7922, 0.788], ["O", 0.0381, 0.5208, 0.7339], ["O", 0.6825, 0.0403, 0.9109], ["O", 0.973, 0.0945, 0.9185], ["O", 0.8633, 0.0841, 0.8631], ["Ge", 0.6892, 0.0123, 0.9479], ["O", 0.0673, 0.3814, 0.8551], ["O", 0.6795, 0.7844, 0.6418], ["Ge", 0.8354, 0.4922, 0.6519], ["Ge", 0.364, 0.3351, 0.6614], ["Y", 0.8339, 0.2419, 0.8278], ["Ge", 0.0617, 0.9972, 0.9236], ["Ge", 0.2047, 0.3617, 0.8666], ["O", 0.2759, 0.1964, 0.6362], ["Ge", 0.2958, 0.7971, 0.6668], ["O", 0.0098, 0.926, 0.8339], ["O", 0.1509, 0.7998, 0.7645], ["O", 0.5031, 0.4821, 0.6431], ["Y", 0.4869, 0.6537, 0.6723], ["O", 0.8877, 0.5411, 0.7798], ["O", 0.5329, 0.2095, 0.8926], ["Ge", 0.2194, 0.7175, 0.9367], ["O", 0.373, 0.493, 0.8607], ["O", 0.568, 0.7709, 0.8195], ["O", 0.2075, 0.3179, 0.7915], ["O", 0.0038, 0.8909, 0.8924], ["Ge", 0.3273, 0.8356, 0.7693], ["O", 0.2804, 0.9184, 0.6914], ["O", 0.4722, 0.5266, 0.7787], ["O", 0.3504, 0.852, 0.9131], ["Ge", 0.4999, 0.8772, 0.8272], ["O", 0.0795, 0.2507, 0.7383], ["O", 0.2295, 0.8507, 0.9604], ["Y", 0.0075, 0.5263, 0.8773]]}, "structure_after_r2scan": {"lattice_angstrom": [[9.567, 5.524, 0.0], [-9.567, 5.524, 0.0], [0.0, 0.0, 46.645]], "sites_fractional": [["Ga", 0.9988, 0.5028, 0.5999], ["Ga", 0.1689, 0.8316, 0.6023], ["Ga", 0.99, 0.9903, 0.602], ["Ga", 0.1484, 0.3198, 0.6012], ["Ga", 0.3295, 0.6671, 0.6033], ["Ga", 0.3245, 0.167, 0.6], ["Ga", 0.4981, 0.4946, 0.6032], ["Ga", 0.6651, 0.8269, 0.6033], ["Ga", 0.5006, 0.0016, 0.6018], ["Ga", 0.6652, 0.3286, 0.6006], ["Ga", 0.8289, 0.6618, 0.5987], ["Ga", 0.8447, 0.1704, 0.6008], ["N", 0.1677, 0.6675, 0.5874], ["N", 0.333, 0.0027, 0.588], ["N", 0.1527, 0.1582, 0.5865], ["N", 0.3257, 0.4928, 0.5911], ["N", 0.5004, 0.832, 0.5891], ["N", 0.4972, 0.3297, 0.588], ["N", 0.6607, 0.6606, 0.5874], ["N", 0.8273, 0.9949, 0.5883], ["N", 0.6721, 0.1647, 0.5883], ["N", 0.8295, 0.4973, 0.5862], ["N", 0.9996, 0.8288, 0.588], ["N", 0.999, 0.3398, 0.5852], ["Ga", 0.1672, 0.6671, 0.5459], ["Ga", 0.3333, 0.0002, 0.5461], ["Ga", 0.1643, 0.1655, 0.5453], ["Ga", 0.332, 0.4991, 0.5472], ["Ga", 0.5006, 0.8333, 0.5468], ["Ga", 0.5, 0.3334, 0.546], ["Ga", 0.6654, 0.6659, 0.5458], ["Ga", 0.8323, 0.999, 0.5462], ["Ga", 0.6678, 0.1663, 0.5461], ["Ga", 0.8331, 0.4996, 0.5451], ["Ga", 0.0009, 0.8333, 0.546], ["Ga", 0.0001, 0.3344, 0.5446], ["N", 0.0, 0.5, 0.5321], ["N", 0.1667, 0.8333, 0.5321], ["N", 0.0, 0.0, 0.5321], ["N", 0.1667, 0.3333, 0.5321], ["N", 0.3333, 0.6667, 0.5321], ["N", 0.3333, 0.1667, 0.5321], ["N", 0.5, 0.5, 0.5321], ["N", 0.6667, 0.8333, 0.5321], ["N", 0.5, 0.0, 0.5321], ["N", 0.6667, 0.3333, 0.5321], ["N", 0.8333, 0.6667, 0.5321], ["N", 0.8333, 0.1667, 0.5321], ["Ga", 0.0, 0.5, 0.4902], ["Ga", 0.1667, 0.8333, 0.4902], ["Ga", 0.0, 0.0, 0.4902], ["Ga", 0.1667, 0.3333, 0.4902], ["Ga", 0.3333, 0.6667, 0.4902], ["Ga", 0.3333, 0.1667, 0.4902], ["Ga", 0.5, 0.5, 0.4902], ["Ga", 0.6667, 0.8333, 0.4902], ["Ga", 0.5, 0.0, 0.4902], ["Ga", 0.6667, 0.3333, 0.4902], ["Ga", 0.8333, 0.6667, 0.4902], ["Ga", 0.8333, 0.1667, 0.4902], ["N", 0.1667, 0.6667, 0.4764], ["N", 0.3333, 1.0, 0.4764], ["N", 0.1667, 0.1667, 0.4764], ["N", 0.3333, 0.5, 0.4764], ["N", 0.5, 0.8333, 0.4764], ["N", 0.5, 0.3333, 0.4764], ["N", 0.6667, 0.6667, 0.4764], ["N", 0.8333, 1.0, 0.4764], ["N", 0.6667, 0.1667, 0.4764], ["N", 0.8333, 0.5, 0.4764], ["N", 0.0, 0.8333, 0.4764], ["N", 1.0, 0.3333, 0.4764], ["Ga", 0.1667, 0.6667, 0.4345], ["Ga", 0.3333, 1.0, 0.4345], ["Ga", 0.1667, 0.1667, 0.4345], ["Ga", 0.3333, 0.5, 0.4345], ["Ga", 0.5, 0.8333, 0.4345], ["Ga", 0.5, 0.3333, 0.4345], ["Ga", 0.6667, 0.6667, 0.4345], ["Ga", 0.8333, 1.0, 0.4345], ["Ga", 0.6667, 0.1667, 0.4345], ["Ga", 0.8333, 0.5, 0.4345], ["Ga", 0.0, 0.8333, 0.4345], ["Ga", 1.0, 0.3333, 0.4345], ["N", 0.0, 0.5, 0.4208], ["N", 0.1667, 0.8333, 0.4208], ["N", 0.0, 0.0, 0.4208], ["N", 0.1667, 0.3333, 0.4208], ["N", 0.3333, 0.6667, 0.4208], ["N", 0.3333, 0.1667, 0.4208], ["N", 0.5, 0.5, 0.4208], ["N", 0.6667, 0.8333, 0.4208], ["N", 0.5, 0.0, 0.4208], ["N", 0.6667, 0.3333, 0.4208], ["N", 0.8333, 0.6667, 0.4208], ["N", 0.8333, 0.1667, 0.4208], ["Ga", 0.0, 0.5, 0.3788], ["Ga", 0.1667, 0.8333, 0.3788], ["Ga", 0.0, 0.0, 0.3788], ["Ga", 0.1667, 0.3333, 0.3788], ["Ga", 0.3333, 0.6667, 0.3788], ["Ga", 0.3333, 0.1667, 0.3788], ["Ga", 0.5, 0.5, 0.3788], ["Ga", 0.6667, 0.8333, 0.3788], ["Ga", 0.5, 0.0, 0.3788], ["Ga", 0.6667, 0.3333, 0.3788], ["Ga", 0.8333, 0.6667, 0.3788], ["Ga", 0.8333, 0.1667, 0.3788], ["N", 0.1667, 0.6667, 0.3651], ["N", 0.3333, 1.0, 0.3651], ["N", 0.1667, 0.1667, 0.3651], ["N", 0.3333, 0.5, 0.3651], ["N", 0.5, 0.8333, 0.3651], ["N", 0.5, 0.3333, 0.3651], ["N", 0.6667, 0.6667, 0.3651], ["N", 0.8333, 1.0, 0.3651], ["N", 0.6667, 0.1667, 0.3651], ["N", 0.8333, 0.5, 0.3651], ["N", 0.0, 0.8333, 0.3651], ["N", 1.0, 0.3333, 0.3651], ["H", 0.3333, 1.0, 0.3432], ["H", 0.1667, 0.1667, 0.3432], ["H", 0.3333, 0.5, 0.3432], ["H", 0.5, 0.8333, 0.3432], ["H", 0.6667, 0.6667, 0.3432], ["H", 0.6667, 0.1667, 0.3432], ["H", 0.8333, 0.5, 0.3432], ["H", 0.0, 0.8333, 0.3432], ["H", 1.0, 0.3333, 0.3432], ["Ga", 0.9992, 0.5001, 0.0013], ["Ga", 0.1715, 0.836, 0.9984], ["Ga", 0.0033, 0.9961, 0.9974], ["Ga", 0.1663, 0.3343, 0.9995], ["Ga", 0.3306, 0.668, 0.9983], ["Ga", 0.3414, 0.1734, 0.0004], ["Ga", 0.5014, 0.507, 0.0045], ["Ga", 0.6699, 0.8371, 0.9993], ["Ga", 0.5032, 0.003, 0.9998], ["Ga", 0.6745, 0.3377, 0.0019], ["Ga", 0.8375, 0.6682, 0.9992], ["Ga", 0.8386, 0.1688, 0.0012], ["N", 0.1675, 0.6681, 0.0136], ["N", 0.3375, 0.0048, 0.0132], ["N", 0.1698, 0.1678, 0.012], ["N", 0.3306, 0.5026, 0.0138], ["N", 0.499, 0.8331, 0.013], ["N", 0.5061, 0.3394, 0.015], ["N", 0.6727, 0.6733, 0.0136], ["N", 0.8397, 0.0005, 0.0136], ["N", 0.6704, 0.1692, 0.0142], ["N", 0.8359, 0.5036, 0.0152], ["N", 0.0047, 0.8329, 0.0134], ["N", 0.003, 0.3351, 0.0142], ["Ga", 0.1671, 0.6674, 0.0552], ["Ga", 0.3336, 0.0002, 0.0552], ["Ga", 0.1664, 0.1662, 0.0547], ["Ga", 0.3316, 0.5006, 0.0557], ["Ga", 0.4995, 0.8328, 0.055], ["Ga", 0.5008, 0.3334, 0.0564], ["Ga", 0.6692, 0.669, 0.0556], ["Ga", 0.8347, 0.9996, 0.0552], ["Ga", 0.6671, 0.1668, 0.0558], ["Ga", 0.8338, 0.5011, 0.0562], ["Ga", 0.001, 0.8333, 0.0549], ["Ga", 0.0005, 0.3336, 0.0558], ["N", 0.0, 0.5, 0.0694], ["N", 0.1667, 0.8333, 0.0694], ["N", 0.0, 0.0, 0.0694], ["N", 0.1667, 0.3333, 0.0694], ["N", 0.3333, 0.6667, 0.0694], ["N", 0.3333, 0.1667, 0.0694], ["N", 0.5, 0.5, 0.0694], ["N", 0.6667, 0.8333, 0.0694], ["N", 0.5, 0.0, 0.0694], ["N", 0.6667, 0.3333, 0.0694], ["N", 0.8333, 0.6667, 0.0694], ["N", 0.8333, 0.1667, 0.0694], ["Ga", 0.0, 0.5, 0.1114], ["Ga", 0.1667, 0.8333, 0.1114], ["Ga", 0.0, 0.0, 0.1114], ["Ga", 0.1667, 0.3333, 0.1114], ["Ga", 0.3333, 0.6667, 0.1114], ["Ga", 0.3333, 0.1667, 0.1114], ["Ga", 0.5, 0.5, 0.1114], ["Ga", 0.6667, 0.8333, 0.1114], ["Ga", 0.5, 0.0, 0.1114], ["Ga", 0.6667, 0.3333, 0.1114], ["Ga", 0.8333, 0.6667, 0.1114], ["Ga", 0.8333, 0.1667, 0.1114], ["N", 0.1667, 0.6667, 0.1251], ["N", 0.3333, 1.0, 0.1251], ["N", 0.1667, 0.1667, 0.1251], ["N", 0.3333, 0.5, 0.1251], ["N", 0.5, 0.8333, 0.1251], ["N", 0.5, 0.3333, 0.1251], ["N", 0.6667, 0.6667, 0.1251], ["N", 0.8333, 1.0, 0.1251], ["N", 0.6667, 0.1667, 0.1251], ["N", 0.8333, 0.5, 0.1251], ["N", 0.0, 0.8333, 0.1251], ["N", 1.0, 0.3333, 0.1251], ["Ga", 0.1667, 0.6667, 0.167], ["Ga", 0.3333, 1.0, 0.167], ["Ga", 0.1667, 0.1667, 0.167], ["Ga", 0.3333, 0.5, 0.167], ["Ga", 0.5, 0.8333, 0.167], ["Ga", 0.5, 0.3333, 0.167], ["Ga", 0.6667, 0.6667, 0.167], ["Ga", 0.8333, 1.0, 0.167], ["Ga", 0.6667, 0.1667, 0.167], ["Ga", 0.8333, 0.5, 0.167], ["Ga", 0.0, 0.8333, 0.167], ["Ga", 1.0, 0.3333, 0.167], ["N", 0.0, 0.5, 0.1808], ["N", 0.1667, 0.8333, 0.1808], ["N", 0.0, 0.0, 0.1808], ["N", 0.1667, 0.3333, 0.1808], ["N", 0.3333, 0.6667, 0.1808], ["N", 0.3333, 0.1667, 0.1808], ["N", 0.5, 0.5, 0.1808], ["N", 0.6667, 0.8333, 0.1808], ["N", 0.5, 0.0, 0.1808], ["N", 0.6667, 0.3333, 0.1808], ["N", 0.8333, 0.6667, 0.1808], ["N", 0.8333, 0.1667, 0.1808], ["Ga", 0.0, 0.5, 0.2227], ["Ga", 0.1667, 0.8333, 0.2227], ["Ga", 0.0, 0.0, 0.2227], ["Ga", 0.1667, 0.3333, 0.2227], ["Ga", 0.3333, 0.6667, 0.2227], ["Ga", 0.3333, 0.1667, 0.2227], ["Ga", 0.5, 0.5, 0.2227], ["Ga", 0.6667, 0.8333, 0.2227], ["Ga", 0.5, 0.0, 0.2227], ["Ga", 0.6667, 0.3333, 0.2227], ["Ga", 0.8333, 0.6667, 0.2227], ["Ga", 0.8333, 0.1667, 0.2227], ["N", 0.1667, 0.6667, 0.2364], ["N", 0.3333, 1.0, 0.2364], ["N", 0.1667, 0.1667, 0.2364], ["N", 0.3333, 0.5, 0.2364], ["N", 0.5, 0.8333, 0.2364], ["N", 0.5, 0.3333, 0.2364], ["N", 0.6667, 0.6667, 0.2364], ["N", 0.8333, 1.0, 0.2364], ["N", 0.6667, 0.1667, 0.2364], ["N", 0.8333, 0.5, 0.2364], ["N", 0.0, 0.8333, 0.2364], ["N", 1.0, 0.3333, 0.2364], ["H", 0.3333, 1.0, 0.2583], ["H", 0.1667, 0.1667, 0.2583], ["H", 0.3333, 0.5, 0.2583], ["H", 0.5, 0.8333, 0.2583], ["H", 0.6667, 0.6667, 0.2583], ["H", 0.6667, 0.1667, 0.2583], ["H", 0.8333, 0.5, 0.2583], ["H", 0.0, 0.8333, 0.2583], ["H", 1.0, 0.3333, 0.2583], ["Ge", 0.3863, 0.7466, 0.8893], ["Ge", 0.821, 0.1712, 0.8922], ["O", 0.8787, 0.7507, 0.7435], ["O", 0.3768, 0.236, 0.6876], ["O", 0.7576, 0.6296, 0.8135], ["O", 0.9354, 0.3071, 0.7815], ["O", 0.3639, 0.8862, 0.8051], ["O", 0.372, 0.2461, 0.7562], ["O", 0.5393, 0.0258, 0.9605], ["O", 0.4317, 0.3369, 0.8167], ["Ge", 0.9083, 0.4255, 0.7609], ["Ge", 0.8917, 0.5541, 0.9421], ["O", 0.7583, 0.3113, 0.7398], ["O", 0.8384, 0.1562, 0.9621], ["O", 0.4167, 0.9657, 0.7466], ["O", 0.3956, 0.5705, 0.7188], ["O", 0.3663, 0.7904, 0.8556], ["O", 0.3071, 0.6459, 0.958], ["O", 0.9883, 0.5154, 0.639], ["Y", 0.3876, 0.5331, 0.9256], ["O", 0.6981, 0.7192, 0.692], ["Ge", 0.7726, 0.4781, 0.816], ["O", 0.0192, 0.9548, 0.9603], ["O", 0.0565, 0.7224, 0.8557], ["O", 0.3282, 0.6823, 0.7635], ["O", 0.6187, 0.1623, 0.6944], ["Y", 0.1625, 0.4579, 0.7094], ["O", 0.4789, 0.8605, 0.6829], ["O", 0.6632, 0.2993, 0.8098], ["Y", 0.1562, 0.0085, 0.6699], ["Ge", 0.6411, 0.3848, 0.8914], ["O", 0.0584, 0.1465, 0.6856], ["O", 0.3427, 0.6996, 0.6422], ["O", 0.1474, 0.0177, 0.7195], ["O", 0.2277, 0.0786, 0.9177], ["O", 0.8075, 0.4805, 0.908], ["Ge", 0.7679, 0.7975, 0.7264], ["O", 0.7778, 0.2782, 0.8725], ["O", 0.4963, 0.0309, 0.6403], ["Y", 0.3993, 0.0586, 0.9265], ["O", 0.5924, 0.0535, 0.8354], ["O", 0.1833, 0.6535, 0.6903], ["O", 0.7558, 0.0541, 0.6592], ["O", 0.8156, 0.4761, 0.6898], ["Y", 0.3889, 0.1171, 0.7249], ["O", 0.9505, 0.3159, 0.9128], ["O", 0.4907, 0.4978, 0.9648], ["Ge", 0.5355, 0.3771, 0.9517], ["O", 0.2741, 0.4291, 0.6711], ["O", 0.2293, 0.598, 0.9035], ["O", 0.8132, 0.6378, 0.6397], ["Ge", 0.8249, 0.787, 0.6608], ["O", 0.6328, 0.4396, 0.857], ["O", 0.9627, 0.8027, 0.6837], ["O", 0.905, 0.4707, 0.8339], ["O", 0.2732, 0.0146, 0.8565], ["Y", 0.4744, 0.1788, 0.842], ["Ge", 0.1014, 0.8904, 0.8631], ["Ge", 0.0316, 0.2088, 0.7783], ["O", 0.1677, 0.34, 0.9596], ["O", 0.5394, 0.4298, 0.9159], ["Ge", 0.4566, 0.6427, 0.753], ["O", 0.9261, 0.2995, 0.6892], ["O", 0.6849, 0.3719, 0.9616], ["O", 0.403, 0.2081, 0.9618], ["Ge", 0.0628, 0.2685, 0.9298], ["O", 0.1935, 0.8471, 0.6414], ["O", 0.0487, 0.6621, 0.921], ["Y", 0.068, 0.7451, 0.7185], ["O", 0.2094, 0.3421, 0.9055], ["O", 0.5164, 0.7206, 0.902], ["O", 0.9884, 0.2231, 0.6318], ["O", 0.9794, 0.4884, 0.9624], ["O", 0.6906, 0.3402, 0.6395], ["O", 0.9356, 0.1261, 0.8115], ["Ge", 0.9339, 0.1681, 0.6674], ["Ge", 0.9893, 0.0767, 0.843], ["O", 0.1577, 0.1923, 0.8545], ["Y", 0.5387, 0.5699, 0.8308], ["Ge", 0.3612, 0.3401, 0.7838], ["Ge", 0.5912, 0.029, 0.6696], ["O", 0.9569, 0.9434, 0.6409], ["O", 0.8356, 0.6543, 0.9599], ["Ge", 0.0335, 0.0803, 0.7279], ["O", 0.8552, 0.9748, 0.7171], ["O", 0.0071, 0.0394, 0.7667], ["Ge", 0.7817, 0.3117, 0.7033], ["O", 0.6309, 0.7753, 0.7487], ["O", 0.665, 0.8544, 0.9601], ["Y", 0.9531, 0.7843, 0.7891], ["O", 0.0297, 0.5216, 0.7345], ["O", 0.6791, 0.0419, 0.9114], ["O", 0.9706, 0.0941, 0.9188], ["O", 0.8563, 0.0835, 0.8635], ["Ge", 0.6861, 0.0125, 0.9482], ["O", 0.0645, 0.3825, 0.8556], ["O", 0.6728, 0.7824, 0.6419], ["Ge", 0.8322, 0.4925, 0.6523], ["Ge", 0.3579, 0.3351, 0.6617], ["Y", 0.8192, 0.237, 0.8282], ["Ge", 0.0525, 0.9906, 0.9238], ["Ge", 0.2007, 0.3609, 0.8669], ["O", 0.2709, 0.1959, 0.6364], ["Ge", 0.2873, 0.7967, 0.6674], ["O", 0.9979, 0.925, 0.8341], ["O", 0.1391, 0.7962, 0.7653], ["O", 0.4976, 0.482, 0.6435], ["Y", 0.4794, 0.654, 0.6729], ["O", 0.8746, 0.5384, 0.7808], ["O", 0.5239, 0.2049, 0.8915], ["Ge", 0.2159, 0.7137, 0.9368], ["O", 0.3701, 0.4927, 0.862], ["O", 0.5578, 0.7719, 0.8191], ["O", 0.1978, 0.3232, 0.7916], ["O", 0.9926, 0.8851, 0.8926], ["Ge", 0.316, 0.8351, 0.77], ["O", 0.2711, 0.9179, 0.6921], ["O", 0.4641, 0.5287, 0.7787], ["O", 0.3479, 0.85, 0.9133], ["Ge", 0.488, 0.8758, 0.8276], ["O", 0.0715, 0.2541, 0.7383], ["O", 0.2267, 0.8464, 0.9608], ["Y", 0.0035, 0.5257, 0.8767]]}, "definitions": "The barrier for holes is the channel's valence edge less the insulator's, and that for electrons is the insulator's conduction edge less the channel's. By our own rule, the glass's valence edge passes over one filled level for every 20 anions, which in oxides usually puts it 0.2 to 0.7 eV under the highest, and with nitrogen can put it further. Its conduction edge passes over up to as many empty levels that are spread over fewer than ten atoms.", "run_times": ["r²SCAN and HSE06 on the channel's crystal (4 atoms): 11 s on 16 vCPUs (Intel Xeon).", "melt, quench and vibrations of the glass with PET-MAD, 6 runs (114 atoms): 2,127 to 2,451 s each on 4 vCPUs (AMD EPYC).", "r²SCAN relaxation of the glass in the DFT code, 6 runs (114 atoms): 154 to 641 s each on 16 vCPUs (AMD EPYC).", "levels of the glass in the DFT code, once with HSE06 and twice with dielectric-dependent PBE0, 6 runs (114 atoms): 334 to 1,002 s each on 16 vCPUs (AMD EPYC, Intel Xeon).", "melt and quench of the insulator on the channel with PET-MAD, 10 runs (291 atoms): 1,271 to 1,868 s each on 16 vCPUs (AMD EPYC).", "r²SCAN relaxation of the stack in the DFT code, 10 runs (381 atoms): 328 to 844 s each on 16 vCPUs (AMD EPYC, Intel Xeon)."]}